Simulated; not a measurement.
{"formula": "SrMn2S4", "space_group": "Fdd2", "property": "electric field gradients and quadrupole couplings", "method": {"name": "r²SCAN", "program": "dft", "known_error": "In our tests on 74 crystals, none a known magnet or with a U, 83 quadrupole couplings lay typically 10% from the measured ones, but small ones can be far off, and in four salts with nearly degenerate d orbitals Fe's Mössbauer splittings were mostly 1.6 to 3 times too large."}, "notes": ["The gradients are for atoms at rest. Vzz is the tensor's principal value of largest size. A coupling is the size of eQVzz/h, for the isotope's tabulated quadrupole moment Q (Stone, IAEA, INDC(NDS)-0833, 2021). A site's number counts its element's sites in the structure's order.", "The gradients are those of the magnetic state, whose order, uneven filling of the orbitals or slight distortion can give a site a gradient or an asymmetry that the structure's symmetry forbids. Where it makes a site's atoms differ, the largest is given. An NQR line leaves out the hyperfine field of that order, which would split it.", "The remaining notes are on the crystal's structure and ground state.", "r²SCAN can choose the wrong magnetic order, or give one to a crystal that really has none."], "caution": "Some of these results are doubtful; see the notes after them.", "values": {"sites": {"Sr": {"Vzz_1e21_V_per_m2": 4.51, "asymmetry": 0.78, "isotope": "87Sr", "quadrupole_coupling_size_MHz": 33.3, "highest_NQR_line_MHz": 5.26}, "Mn": {"Vzz_1e21_V_per_m2": -1.9, "asymmetry": 0.92, "Vzz_axis": "at 34° to its shortest bond (to S)", "isotope": "55Mn", "quadrupole_coupling_size_MHz": 15.1, "highest_NQR_line_MHz": 4.06}, "S1": {"Vzz_1e21_V_per_m2": -7.16, "asymmetry": 0.51, "isotope": "33S", "quadrupole_coupling_size_MHz": 12.0, "highest_NQR_line_MHz": 6.26}, "S2": {"Vzz_1e21_V_per_m2": -5.21, "asymmetry": 0.37, "isotope": "33S", "quadrupole_coupling_size_MHz": 8.74, "highest_NQR_line_MHz": 4.47}}}, "structure": {"cell": {"a": 11.177, "b": 14.021, "c": 7.877}, "sites": [["Sr", "8a", 0, 0, 0], ["Mn", "16b", 0.0977, 0.0984, 0.5883], ["S", "16b", 0.0503, 0.1249, 0.305], ["S", "16b", 0.111, 0.4172, 0.1168]], "relaxed_in": "r²SCAN", "starting_structure": "a calculated one from the Alexandria database"}, "ground_state": {"method": "r²SCAN", "program": "dft", "energy_above_hull_meV_per_atom": 40, "magnetic_order": "antiferromagnetic"}, "notes_on_the_results": {"notes": ["By Löwdin's projections, Mn's d orbitals hold 5.36 electrons, and dxy + dx²−y² − (dxz + dyz)/2 − dz² is +0.06, with z along the axis of Vzz. These counts move charge from anions to cations, so they compare only between sites with like neighbours, and to about 0.03 electron. A positive imbalance makes Vzz more positive, but uneven p orbitals, which aren't counted, often outweigh it.", "Where the asymmetry is near 1, Vzz's sign and axis say little.", "The remaining notes are on the crystal's structure and ground state.", "Without a U, the gap in r²SCAN of a compound with moments on an open d shell can be several times too narrow."]}, "run_times": {"this_property": ["r²SCAN single point with electric field gradients (14 atoms, 144 k-points, spin-polarised): 47 s on 16 vCPUs (AMD EPYC).", "r²SCAN single point (14 atoms, 144 k-points, spin-polarised): 53 s on 16 vCPUs (AMD EPYC).", "Together these used 27 vCPU-minutes."]}}